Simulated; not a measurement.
{"formula": "NSe2Cl3", "space_group": "P2_1/c", "property": "relaxed structure and formation energy", "method": {"name": "r²SCAN+rVV10", "program": "dft", "known_error": "On crystals of molecules or chains in our tests, it missed measured formation enthalpies by 0.07 eV per atom and volumes by 3% on average. Its competing phases and elements may have used any of our builds. Put on one zero, their energies agreed within 0.13 meV per atom in nine of ten, but about one magnetic run in fifty ended in another state."}, "notes": ["A learned potential took the relaxation's first steps, and DFT finished it. No distortion of lower symmetry was looked for, except any that an order of spins or orbitals brings, so the crystal may be unstable against one.", "The hull is built from a list of measured and predicted phases of these elements, in the same method. Most of those were relaxed by a learned potential and then loosely by DFT, which in a few left the potential's cell as it was.", "The cohesive energy is relative to free atoms, and not to free molecules.", "A label such as Se1 counts that element's sites, in the structure's order.", "Our list of phases has no other structure of this formula, so none was compared."], "caution": "Some of these results are doubtful; see the notes after them.", "structure": {"cell": {"a": 8.906, "b": 8.66, "c": 7.685, "beta": 92.74}, "sites": [["N", "4e", 0.2186, 0.0013, 0.3056], ["Se", "4e", 0.2801, 0.5277, 0.5977], ["Se", "4e", 0.3209, 0.1154, 0.4553], ["Cl", "4e", 0.1004, 0.6866, 0.5109], ["Cl", "4e", 0.1598, 0.0882, 0.6667], ["Cl", "4e", 0.5152, 0.1627, 0.2083]], "relaxed_in": "r²SCAN+rVV10", "before_relaxation": {"source": "a calculated one from the Materials Project", "space_group": "P2_1/c", "cell": {"a": 9.594, "b": 9.78, "c": 7.882, "beta": 93.4}, "sites": [["N", "4e", 0.2238, 0.0009, 0.3108], ["Se", "4e", 0.2852, 0.5298, 0.6078], ["Se", "4e", 0.317, 0.1151, 0.4493], ["Cl", "4e", 0.1168, 0.6745, 0.5249], ["Cl", "4e", 0.1677, 0.0957, 0.6569], ["Cl", "4e", 0.4915, 0.1468, 0.2052]]}}, "values": {"formation_energy_eV_per_atom": -0.073, "energy_above_hull_meV_per_atom": 266, "cohesive_energy_eV_per_atom": 2.43, "band_gap_eV": 0.88, "gap_is_direct": true, "least_direct_gap_eV": 0.88, "density_g_per_cm3": 3.12, "volume_Å3_per_atom": 24.67, "magnetic_order": "none", "dimensions_of_bonding": 0, "is_polar": false, "nearest_neighbours_Å": {"N–Se": 1.73, "Se–Cl": 2.19}, "neighbours": {"N": "2 Se at 1.73 and 1.74 Å (121° apart)", "Se1": "1 N at 1.73 Å and 2 Cl at 2.19 and 2.77 Å", "Se2": "1 N at 1.74 Å and 2 Cl at 2.23 and 2.66 Å", "Cl1": "1 Se at 2.19 Å", "Cl2": "1 Se at 2.23 Å", "Cl3": "2 Se at 2.66 and 2.77 Å (68° apart)"}, "lowest_mixture_of_other_formulas": [{"formula": "Se3Cl2", "space_group": "P2_1/c", "share_of_atoms": 0.417, "formation_energy_eV_per_atom": -0.272, "structure_is_by_analogy": true}, {"formula": "SeCl4", "space_group": "C2/c", "share_of_atoms": 0.417, "formation_energy_eV_per_atom": -0.523, "structure_is_from": "the Materials Project"}, {"formula": "N2", "space_group": "P4_2/mnm", "share_of_atoms": 0.167, "formation_energy_eV_per_atom": -0.047, "structure_is_from": "the Materials Project"}], "energy_above_that_mixture_meV_per_atom": 266}, "notes_on_the_results": {"notes": ["Through its 1 N and 2 Cl, each Se shares an edge with 1 Se.", "The strongest bonds, judged by their lengths, form separate NSe₂Cl₃ groups, and the shortest contact between those is Se–Cl at 3.19 Å.", "The formation energy is relative to N₂ molecules, trigonal Se and Cl₂ molecules.", "No moments survive from a start with parallel spins.", "The band gap is direct, at the zone-boundary point k = (0.5, 0, 0). Here k is in the reciprocal axes of the conventional cell.", "In our tests on crystals of molecules, so narrow a gap in r²SCAN+rVV10 was typically 25 to 40% narrower than HSE06's, which may itself be too narrow."]}, "run_times": {"relaxation_and_ground_state": ["r²SCAN+rVV10 single point (24 atoms, 16 k-points, spin-polarised): 24 s on 16 vCPUs (Intel Xeon).", "r²SCAN+rVV10 relaxation, 4 runs (24 atoms): from 10 s (3×3×3 k-mesh, 5 steps) to 34 s (16 k-points, 11 steps) on 16 vCPUs, summing to 87 s.", "r²SCAN+rVV10 single point with band energies, 3 runs (24 atoms, 36 k-points): from 8 s (bands at 17 k-points) to 56 s (bands at 100 k-points) on 16 vCPUs, summing to 87 s.", "Together these used 53 vCPU-minutes."]}}